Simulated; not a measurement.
{"formula": "MoSb4O12", "space_group": "I4/mmm", "property": "electronic permittivity and Born charges", "method": {"name": "HSE06 perturbation theory, with the ions held, on the structure from r²SCAN+U (U = 2.7 eV on Mo), in its magnetic order and averaged over that order's domains", "program": "dft", "known_error": "In our tests of HSE06 on 15 magnetic insulators, beside four in which it gave no value or didn't finish, the electronic permittivity was typically 6% from the measured one, and no crystal's mean error was much over 10%, except in two compounds of Eu, whose values were 20 and 51% too high, but no tested crystal had a moment on a 4d or 5d metal."}, "notes": ["The indices and the reflectance, at normal incidence, hold well below the gap and above the vibrations, and the polarisability is by Clausius and Mossotti's relation. A single permittivity is a mean over directions, and the single index and the reflectance follow from the mean electronic permittivity. The principal indices are listed lowest first, and the birefringence is their spread.", "Tensors have x along a and y in the plane of a and b, and a Born tensor is that of the atom at its site's listed position, with a row for each direction of the field. An element's sites are numbered in the structure's order.", "The structure's stability wasn't tested in HSE06.", "The values leave out spin–orbit coupling.", "The remaining notes are on the crystal's structure and ground state.", "The gap in r²SCAN+U may be too narrow, but a U on Mo or W can also open a gap in a crystal that is really a metal.", "r²SCAN+U can choose the wrong magnetic order, or give one to a crystal that really has none."], "structure": {"cell": {"a": 7.67, "c": 7.271}, "sites": [["Mo", "2a", 0, 0, 0], ["Sb", "8f", 0.25, 0.25, 0.25], ["O", "8h", 0.3087, 0.3087, 0], ["O", "16n", 0, 0.232, 0.1749]], "relaxed_in": "r²SCAN+U (U = 2.7 eV on Mo)", "starting_structure": "a calculated one from the Alexandria database"}, "values": {"electronic_permittivity": 4.2, "refractive_index": 2.05, "principal_refractive_indices": [2.004, 2.004, 2.135], "birefringence": 0.131, "reflectance_below_the_gap": 0.118, "electronic_polarisability_Å3_per_formula_unit": 26.3, "electronic_permittivity_tensor": [[4.02, 0, 0], [0, 4.02, 0], [0, 0, 4.56]], "born_charges_e": [{"site": "Mo", "mean": 4.58, "tensor": [[4.14, 0, 0], [0, 4.14, 0], [0, 0, 5.45]]}, {"site": "Sb", "mean": 5.16, "tensor": [[4.98, 1.28, 1.25], [1.28, 4.98, 1.25], [0.22, 0.22, 5.5]]}, {"site": "O1", "mean": -1.93, "tensor": [[-1.29, -0.26, 0], [-0.26, -1.29, 0], [0, 0, -3.21]]}, {"site": "O2", "mean": -2.18, "tensor": [[-2.9, 0, 0], [0, -1.83, -0.73], [0, -0.82, -1.83]]}]}, "ground_state": {"method": "r²SCAN+U", "program": "dft", "energy_above_hull_meV_per_atom": 72, "magnetic_order": "antiferromagnetic"}, "run_times": {"this_property": ["HSE06 single point (34 atoms, 16 k-points, spin-polarised): 4.3 min on 16 vCPUs (AMD EPYC).", "HSE06 DFPT permittivity and Born charges with their ground state (34 atoms, 16 k-points, further k-points of its own for the field's response, spin-polarised): 14 min on 32 vCPUs (Intel Xeon).", "Together these used 8.7 vCPU-hours."]}}